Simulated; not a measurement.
{"formula": "LiNpF5", "space_group": "C2/c", "property": "relaxed structure and formation energy", "method": {"name": "r²SCAN", "program": "dft", "known_error": "On compounds of Pa to Cm in our tests, with or without rVV10, it missed over 50 measured formation enthalpies by 0.07 to 0.08 eV per atom and 147 volumes by 2.2% on average."}, "notes": ["The values with spin–orbit coupling rest on a further run, with no atom moved and the spins started along c. All the others leave it out. With Pa to Cm we haven't tested the coupling's effect on the formation energy against measurement, and it can differ much between functionals and between programs.", "The hull is built from a list of measured and predicted phases of these elements, in the same method. Most of those were relaxed by a learned potential and then loosely by DFT, which in a few left the potential's cell as it was.", "In our tests the cohesive energies of Th to Cm missed by up to 1 eV per atom.", "A label such as F1 counts that element's sites, in the structure's order.", "The formation energy is relative to bcc Li, α-Np and F₂ molecules.", "A partly filled 5f shell has several states in r²SCAN, and a calculation can end in one that is up to 0.1 eV per atom above the lowest, with another gap and another ranking of the magnetic orders.", "The moments on neptunium are the spins alone, without the orbital moment, which opposes the spin and is usually as large or larger. The real moments on neptunium, and their order, may be quite different, or they may vanish.", "Neptunium has no stable isotope, so this crystal is radioactive.", "With spin–orbit coupling a gap in r²SCAN is usually too narrow, so it needn't be nearer the real one than the gap without.", "r²SCAN can choose the wrong magnetic order, or give one to a crystal that really has none."], "values": {"formation_energy_eV_per_atom": -3.7, "energy_above_hull_meV_per_atom": 88, "cohesive_energy_eV_per_atom": 5.18, "band_gap_eV": 1.97, "gap_is_direct": true, "least_direct_gap_eV": 1.97, "density_g_per_cm3": 4.78, "volume_Å3_per_atom": 16.82, "magnetic_order": "antiferromagnetic", "kind_of_order_is_decided_in_this_method": true, "net_moment_μB_per_formula_unit": 0.0, "formation_energy_with_spin_orbit_eV_per_atom": -3.7, "band_gap_with_spin_orbit_eV": 1.82, "dimensions_of_bonding": 3, "is_polar": false, "nearest_neighbours_Å": {"Li–F": 1.85, "Np–F": 2.13}, "neighbours": {"Li": "4 F (2 at 1.85 and 2 at 1.88 Å) [LiF₄ tetrahedron, angles 103 to 127°]", "Np": "6 F (2 at 2.13, 2 at 2.14 and 2 at 2.26 Å) [NpF₆ octahedron, angles 86 to 94°]", "F1": "2 Np at 2.26 Å (148° apart)", "F2": "1 Li at 1.85 Å and 1 Np at 2.14 Å", "F3": "1 Li at 1.88 Å and 1 Np at 2.13 Å"}, "shortest_distances_of_other_pairs_Å": {"Li–Np": 3.78}, "lowest_mixture_of_other_formulas": [{"formula": "Li2NpF6", "space_group": "P-31m", "share_of_atoms": 0.643, "formation_energy_eV_per_atom": -3.652, "structure_is_from": "OQMD"}, {"formula": "NpF4", "space_group": "C2/c", "share_of_atoms": 0.357, "formation_energy_eV_per_atom": -4.0, "structure_is_from": "OQMD"}], "energy_above_that_mixture_meV_per_atom": 76}, "structure": {"cell": {"a": 8.798, "b": 7.229, "c": 8.527, "beta": 119.71}, "sites": [["Li", "4e", 0, 0.1835, 0.25], ["Np", "4c", 0.25, 0.25, 0], ["F", "4e", 0, 0.6648, 0.25], ["F", "8f", 0.1279, 0.2978, 0.1593], ["F", "8f", 0.1484, 0.0246, 0.438]], "relaxed_in": "r²SCAN", "before_relaxation": {"source": "a calculated one from the Alexandria database", "space_group": "C2/c", "cell": {"a": 8.89, "b": 7.534, "c": 8.654, "beta": 120.22}, "sites": [["Li", "4e", 0, 0.1731, 0.25], ["Np", "4c", 0.25, 0.25, 0], ["F", "4e", 0, 0.6684, 0.25], ["F", "8f", 0.1251, 0.284, 0.1537], ["F", "8f", 0.1568, 0.0158, 0.4368]]}}, "notes_on_the_results": {"notes": ["DFT reaches this structure both by itself and after a learned potential has taken the relaxation's first steps. No distortion of lower symmetry was looked for, except any that an order of spins or orbitals brings, so the crystal may be unstable against one.", "The lowest orders that were compared lie within 1 meV per magnetic atom of each other, so in this method the crystal would order only below about 10 K, if at all, unless other pairs of spins couple more strongly.", "Through its 4 F, Li shares corners with 4 Np. Through its 6 F, Np shares corners with 4 Li and 2 Np (Np–F–Np 148°).", "The crystal lies 88 meV per atom above another structure of this formula, one from OQMD in space group I4_1/a. That structure has a formation energy of −3.789 eV per atom and 12.6 Å³ per atom, and is listed with 56 atoms in its primitive cell. On its own mesh of k-points, that structure's gap is 1.5 eV in r²SCAN (a full calculation may find another magnetic order, and a gap that differs by about 1 eV).", "The band gap is direct, at the zone-boundary point k = (0.5, 0.5, −0.5). The valence bands are as high at the zone-boundary point k = (0, 0, 0.5), to within 0.01 eV. r²SCAN puts the filled 5f levels of neptunium too high and the empty ones too low, so the real gap may be much wider than r²SCAN's, as it was by 1.5 to 2 eV in our tests of three dioxides. Here k is in the reciprocal axes of the conventional cell."]}, "run_times": {"relaxation_and_ground_state": ["The learned potential PET-OMat, first guess at the structure, which DFT may not use (14 atoms): 11 s on 4 vCPUs (AMD EPYC).", "r²SCAN single point, 9 runs (14 atoms): from 28 s (45 k-points, light settings) to 95 s (45 k-points, spin-polarised, light settings) on 4 vCPUs (Intel Xeon), summing to 8.8 min.", "r²SCAN single point, 9 runs (spin-polarised): from 34 s (28 atoms, 24 k-points, light settings) to 1.8 min (56 atoms, 12 k-points, light settings) on 16 vCPUs (Intel Xeon), summing to 8.6 min.", "r²SCAN relaxation, 3 runs (14 atoms, spin-polarised): from 28 s (45 k-points, 2 steps) to 2.2 min (36 k-points, 14 steps) on 16 vCPUs (Intel Xeon), summing to 3.3 min.", "r²SCAN single point with band energies, 3 runs (14 atoms, spin-polarised): from 41 s (32 k-points, bands at 15 k-points) to 3.5 min (175 k-points, bands at 172 k-points) on 16 vCPUs (Intel Xeon), summing to 5.5 min.", "r²SCAN+SOC single point with band energies, 2 runs (14 atoms, 32 k-points): 2.2 min (bands at 15 k-points) and 6.3 min (with a search for the band edges over many further k-points) on 16 vCPUs (Intel Xeon).", "Together these used 7.5 vCPU-hours."]}}